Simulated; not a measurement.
{"formula": "SrAg5In7", "space_group": "Imm2", "property": "relaxed structure and formation energy", "method": {"name": "r²SCAN", "program": "dft", "known_error": "On alloys and other crystals with few anions or none in our tests, it missed measured formation enthalpies by 0.05 eV per atom and volumes by 1.5% on average. Its competing phases and elements may have used any of our builds. Put on one zero, their energies agreed within 0.13 meV per atom in nine of ten, but about one magnetic run in fifty ended in another state."}, "notes": ["A learned potential took the relaxation's first steps, and DFT finished it. No distortion of lower symmetry was looked for, except any that an order of spins or orbitals brings, so the crystal may be unstable against one.", "The hull is built from a list of measured and predicted phases of these elements, in the same method. Most of those were relaxed by a learned potential and then loosely by DFT, which in a few left the potential's cell as it was.", "In our tests the cohesive energies of 22 transition metals missed by 0.4 eV per atom on average, and a compound carries its elements' errors in proportion.", "The states at the Fermi level are averaged over about 0.1 eV.", "A label such as Ag1 counts that element's sites, in the structure's order.", "The formation energy is relative to fcc Sr (ferromagnetic in r²SCAN, unlike the real metal; the moments lower that metal by about 8 meV per Sr atom), fcc Ag and tetragonal In.", "Our list of phases has no other structure of this formula, so none was compared."], "values": {"formation_energy_eV_per_atom": -0.195, "energy_above_hull_meV_per_atom": 10, "cohesive_energy_eV_per_atom": 2.73, "band_gap_eV": 0.0, "states_at_fermi_level_per_eV_per_atom": 0.29, "unenhanced_sommerfeld_coefficient_mJ_per_K2_per_mol_of_atoms": 0.7, "density_g_per_cm3": 8.22, "volume_Å3_per_atom": 22.24, "magnetic_order": "none", "dimensions_of_bonding": 3, "is_polar": true, "nearest_neighbours_Å": {"Ag–In": 2.86, "Ag–Ag": 2.9, "In–In": 2.99, "Sr–In": 3.43}, "neighbours": {"Sr": "10 In at 3.43 to 3.70 Å and 10 Ag (2 at 3.67, 4 at 3.80 and 4 at 3.81 Å)", "Ag1": "4 Ag at 2.90 Å, 6 In (2 at 2.96, 2 at 3.07 and 2 at 3.18 Å) and 2 Sr at 3.67 Å [distorted icosahedron]", "Ag2": "7 In at 2.86 to 3.11 Å, 3 Ag (1 at 2.90, 1 at 2.91 and 1 at 2.95 Å) and 2 Sr at 3.80 and 3.81 Å [icosahedron]", "In1": "9 In (5 at 2.99 to 3.26 and 4 at 3.66 Å), 4 Ag at 3.08 Å and 1 Sr at 3.46 Å", "In2": "7 In (1 at 2.99, 2 at 3.33 and 4 at 3.60 Å), 6 Ag (4 at 3.02 and 2 at 3.18 Å) and 1 Sr at 3.43 Å", "In3": "4 Ag at 2.91 Å, 6 In (2 at 3.10, 2 at 3.16 and 2 at 3.17 Å) and 2 Sr at 3.70 Å [distorted icosahedron]", "In4": "5 Ag (2 at 2.86, 2 at 2.95 and 1 at 2.96 Å), 5 In (1 at 3.10, 3 at 3.26 and 1 at 3.33 Å) and 2 Sr at 3.58 Å", "In5": "5 Ag (2 at 2.96, 1 at 3.07 and 2 at 3.11 Å), 8 In at 3.05 to 3.66 Å and 1 Sr at 3.46 Å"}, "lowest_mixture_of_other_formulas": [{"formula": "SrAg6In6", "space_group": "Immm", "share_of_atoms": 0.727, "formation_energy_eV_per_atom": -0.208, "structure_is_from": "Alexandria"}, {"formula": "Sr2AgIn12", "space_group": "P4/nbm", "share_of_atoms": 0.157, "formation_energy_eV_per_atom": -0.295, "structure_is_from": "Alexandria"}, {"formula": "AgIn2", "space_group": "Fm-3m", "share_of_atoms": 0.115, "formation_energy_eV_per_atom": -0.066, "structure_is_by_analogy": true}], "energy_above_that_mixture_meV_per_atom": 10}, "structure": {"cell": {"a": 5.868, "b": 9.97, "c": 9.882}, "sites": [["Sr", "2a", 0, 0, 0], ["Ag", "2b", 0, 0.5, 0.2777], ["Ag", "8e", 0.2482, 0.2483, 0.7487], ["In", "2a", 0, 0, 0.3505], ["In", "2a", 0, 0, 0.6534], ["In", "2b", 0, 0.5, 0.7282], ["In", "4d", 0, 0.2943, 0.4934], ["In", "4d", 0, 0.3471, 0.0083]], "relaxed_in": "r²SCAN", "before_relaxation": {"source": "a calculated one from the Alexandria database", "space_group": "Imm2", "cell": {"a": 5.877, "b": 10.157, "c": 9.996}, "sites": [["Sr", "2a", 0, 0, 0], ["Ag", "2b", 0, 0.5, 0.2797], ["Ag", "8e", 0.2485, 0.2486, 0.7483], ["In", "2a", 0, 0, 0.3526], ["In", "2a", 0, 0, 0.6547], ["In", "2b", 0, 0.5, 0.727], ["In", "4d", 0, 0.2959, 0.4932], ["In", "4d", 0, 0.3476, 0.0081]]}}, "notes_on_the_results": {"notes": ["The AgIn₂ in the mixture lies 19 meV per atom below a measured form, which is in space group I4/mcm (COD 1509415).", "The relaxed crystal is itself among the listed phases, one from Alexandria.", "No lower state came from starting with parallel spins."]}, "run_times": {"relaxation_and_ground_state": ["The learned potential PET-MAD, first guess at the structure, which DFT may not use (13 atoms): 9 s on 4 vCPUs (Intel Xeon).", "r²SCAN single point, 4 runs (13 atoms): from 22 s (108 k-points, light settings) to 36 s (108 k-points, spin-polarised, light settings) on 4 vCPUs (AMD EPYC), summing to 1.9 min.", "r²SCAN single point (13 atoms, 320 k-points): 14 s on 16 vCPUs (AMD EPYC).", "r²SCAN relaxation (13 atoms, 160 k-points, 4 steps): 17 s on 16 vCPUs (AMD EPYC).", "r²SCAN single point with band energies (13 atoms, 160 k-points, bands at 136 k-points): 29 s on 16 vCPUs (AMD EPYC).", "Together these used 24 vCPU-minutes."]}}